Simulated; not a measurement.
{"formula": "Ag2MnSiSe4", "space_group": "Pmn2_1", "property": "magnetic ground state among collinear orders", "method": {"name": "r²SCAN+rVV10", "program": "dft", "known_error": "On insulators without a U in our tests, it told rightly whether a magnet has a net moment or is an antiferromagnet in 124 of 135, missed measured ordered moments by 0.4 μB on average, and gave an order to 9 of 22 that really have none. Its competing phases and elements may have used any of our builds. Put on one zero, their energies agreed within 0.13 meV per atom in nine of ten, but about one magnetic run in fifty ended in another state."}, "notes": ["The moments are spins alone, and a site's is that within a sphere whose radius is about 0.4 of its atom's shortest bond.", "Without a U, the gap in r²SCAN+rVV10 of a compound with moments on an open d shell can be several times too narrow."], "caution": "Some of these results are doubtful; see the notes after them.", "values": {"magnetic_order": "antiferromagnetic", "kind_of_order_is_decided_in_this_method": true, "net_moment_μB_per_formula_unit": 0.0, "site_moments_μB": {"Mn": [4.26, -4.26]}, "list_of_orders": [{"order": "the ground state's order (spins opposed in half of the Mn–Mn pairs at 5.62 Å, all at 6.80 Å and none at 7.26 Å)", "energy_meV_per_magnetic_atom": -6.0}, {"order": "spins opposed in half of the Mn–Mn pairs at 5.62 Å, none at 6.80 Å and all at 7.26 Å", "energy_meV_per_magnetic_atom": -4.7}, {"order": "spins opposed in half of the Mn–Mn pairs at 5.62 Å, none at 6.80 Å and none at 7.26 Å", "energy_meV_per_magnetic_atom": -4.1}, {"order": "spins opposed in half of the Mn–Mn pairs at 5.62 Å, all at 6.80 Å and all at 7.26 Å", "energy_meV_per_magnetic_atom": -3.5}, {"order": "spins opposed in all of the Mn–Mn pairs at 5.62 Å, none at 6.80 Å and all at 7.26 Å", "energy_meV_per_magnetic_atom": -2.5}, {"order": "parallel spins", "energy_meV_per_magnetic_atom": 0}]}, "structure": {"cell": {"a": 7.882, "b": 7.256, "c": 6.802}, "sites": [["Ag", "4b", 0.2633, 0.1854, 0], ["Mn", "2a", 0, 0.6453, 0.0345], ["Si", "2a", 0, 0.3249, 0.524], ["Se", "2a", 0, 0.3326, 0.1891], ["Se", "2a", 0, 0.61, 0.6617], ["Se", "4b", 0.2364, 0.1645, 0.6206]], "relaxed_in": "r²SCAN+rVV10", "starting_structure": "a calculated one from the Materials Project"}, "ground_state": {"method": "r²SCAN+rVV10", "program": "dft", "energy_above_hull_meV_per_atom": 25}, "notes_on_the_results": {"notes": ["By their coarse meshes of k-points, the list's energies can be several meV off.", "Spins are opposed in half of the Mn–Mn pairs at 5.62 Å and in all at 6.80 Å. The spins form alternating (101) layers, 5.1 Å apart.", "This is the lowest state found from eight collinear starts. The list's distances and energies, per Mn, are from rougher runs with fewer k-points, on the structure relaxed from parallel spins. With the full k-points, and relaxed only where that promised a gain, this state lies 5.8 meV per Mn below parallel spins. Relaxing this order promised next to no gain, so its structure is the one to which the parallel start relaxed. The list leaves out further states, from −1.5 up."]}}